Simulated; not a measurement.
{"formula": "CsBaRhF6", "space_group": "F-43m", "property": "effective masses", "method": {"name": "r²SCAN without spin–orbit coupling or phonons, as the bare bands' conductivity masses, averaged over each edge's carriers at 300 K", "program": "The DFT code and BoltzTraP2 26.3.1"}, "notes": ["The distance to the next band is the least at one k-point, among the states within 0.1 eV of the edge.", "Spin–orbit coupling splits a degenerate valence top, and in our tests on nine cubic crystals made the holes' density-of-states mass 1.8 times lighter.", "The remaining notes are on the crystal's structure and ground state.", "In our tests on compounds of Rh, Ir, Pd, Pt or Au with oxygen or a halogen, the gap in r²SCAN was typically 30 to 50% narrower than HSE06's, which may itself be too wide."], "caution": "Some of these results are doubtful; see the notes after them.", "structure": {"cell": {"a": 8.454}, "sites": [["Cs", "4a", 0, 0, 0], ["Ba", "4b", 0.5, 0.5, 0.5], ["Rh", "4c", 0.25, 0.25, 0.25], ["F", "24g", 0.0158, 0.25, 0.25]], "relaxed_in": "r²SCAN", "starting_structure": "a calculated one, made by putting other elements into a structure from the Materials Project or the Crystallography Open Database and relaxing it with the learned potential PET-OMat"}, "values": {"electron_mass_mₑ": 2.7, "electron_density_of_states_mass_mₑ": 4.9, "effective_density_of_conduction_states_at_300_K_per_cm3": 2.8e+20, "conduction_bottom_at": "X", "distance_to_the_next_conduction_band_eV": 0.27, "hole_mass_mₑ": 18, "hole_density_of_states_mass_mₑ": 38, "effective_density_of_valence_states_at_300_K_per_cm3": 5.9e+21, "valence_top_at": "X", "distance_to_the_next_valence_band_eV": 0.0}, "ground_state": {"method": "r²SCAN", "program": "dft", "energy_above_hull_meV_per_atom": 29, "magnetic_order": "none"}, "notes_on_the_results": {"notes": ["Two bands meet at the valence top, to within 5 meV."], "on_the_method": {"known_error": "We have no test on bands as narrow as its holes', whose masses depend strongly on the functional, and whose real carriers often hop as small polarons."}}, "run_times": {"this_property": ["r²SCAN single point with band energies, 4 runs (9 atoms, 4×4×4 k-mesh): from 8 s (bands at 1 k-point) to 28 s (bands at 75 k-points) on 4 vCPUs (Intel Xeon), summing to 60 s.", "r²SCAN single point with band energies, 2 runs (9 atoms, 4×4×4 k-mesh, bands at 320 k-points): 25 to 28 s each on 16 vCPUs (Intel Xeon).", "BoltzTraP2, band interpolation and Boltzmann transport (9 atoms, 5 bands, 98 irreducible k-points): 5 s on 4 vCPUs (AMD EPYC).", "Together these used 18 vCPU-minutes."]}}